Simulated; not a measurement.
{"formula": "Mg2CdO3", "space_group": "P-3m1", "property": "spin–orbit splittings at the band edges", "method": {"name": "r²SCAN with spin–orbit coupling", "program": "dft", "known_error": "In our tests on 11 semiconductors with no atom heavier than tellurium, r²SCAN's split-off energies were typically 5% under the measured ones (in Carrier and Wei, arXiv:cond-mat/0403409), while its gaps are usually too narrow, and its spin splittings have had only one test against measurement (Sakano et al., arXiv:1205.3005)."}, "notes": ["The bands, and so the gap, were made self-consistent with spin–orbit coupling, with no atom moved.", "The crystal has an inversion, which with time reversal keeps every level twofold, so no band's spins are split.", "The remaining notes are on the crystal's structure and ground state.", "The gap in r²SCAN is typically 20 to 30% too narrow, by our tests."], "values": {"r²SCAN_gap_without_the_coupling_eV": 2.73, "r²SCAN_gap_with_the_coupling_eV": 2.73, "valence_top_at": "A", "conduction_bottom_at": "Γ", "valence_spin_splitting_meV": 0, "valence_spin_splitting_coefficient_α_eV_Å": 0, "conduction_spin_splitting_meV": 0, "conduction_spin_splitting_coefficient_α_eV_Å": 0}, "structure": {"cell": {"a": 3.08, "c": 7.702}, "sites": [["Mg", "2d", "1/3", "2/3", 0.344], ["Cd", "1a", 0, 0, 0], ["O", "1b", 0, 0, 0.5], ["O", "2d", "1/3", "2/3", 0.8055]], "relaxed_in": "r²SCAN", "starting_structure": "a calculated one from the Open Quantum Materials Database"}, "ground_state": {"method": "r²SCAN", "program": "dft", "energy_above_hull_meV_per_atom": 53, "magnetic_order": "none"}, "notes_on_the_results": {"notes": ["Without the coupling, neither edge is a threefold level that lies clear of the other bands, so no split-off energy is given."]}, "run_times": {"this_property": ["r²SCAN+SOC single point with band energies (6 atoms, 144 k-points, with a search for the band edges over many further k-points): 8 s on 16 vCPUs (AMD EPYC)."]}}